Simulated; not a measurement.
{"formula": "CaYBi", "space_group": "I4/mmm", "property": "relaxed structure and formation energy", "method": {"name": "r²SCAN+rVV10", "program": "dft"}, "notes": ["A learned potential took the relaxation's first steps, and DFT finished it. No distortion of lower symmetry was looked for, except any that an order of spins or orbitals brings, so the crystal may be unstable against one.", "The values with spin–orbit coupling rest on a further run, with no atom moved and the spins started along c. All the others leave it out. In our tests on four compounds of Pb, formation energies lay 0.12 eV per atom below measured enthalpies on average without the coupling, and 0.03 below with it.", "The hull is built from a list of measured and predicted phases of these elements, in the same method. Most of those were relaxed by a learned potential and then loosely by DFT, which in a few left the potential's cell as it was.", "In our tests the cohesive energies of 22 transition metals missed by 0.4 eV per atom on average, and a compound carries its elements' errors in proportion.", "Without spin–orbit coupling, which lowers free atoms of Tl, Pb, Bi and Po, the cohesive energy is too high.", "The states at the Fermi level are averaged over about 0.1 eV.", "The formation energy is relative to fcc Ca, hcp Y (ferromagnetic in r²SCAN+rVV10, unlike the real metal; the moments lower that metal by about 40 meV per Y atom) and rhombohedral Bi.", "Our list of phases has no other structure of this formula, so none was compared.", "r²SCAN+rVV10 can give a metal moments that are too large, or that the real one lacks, and can choose the wrong order."], "caution": "Some of these results are doubtful; see the notes after them.", "structure": {"cell": {"a": 4.744, "c": 16.9}, "sites": [["Ca", "4e", 0, 0, 0.1729], ["Y", "4c", 0, 0.5, 0], ["Bi", "4e", 0, 0, 0.3646]], "relaxed_in": "r²SCAN+rVV10", "before_relaxation": {"source": "a guess, made by putting other elements into a structure that a learned potential had relaxed, and scaling its cell", "space_group": "I4/mmm", "cell": {"a": 4.678, "c": 17.589}, "sites": [["Ca", "4e", 0, 0, 0.1769], ["Y", "4c", 0, 0.5, 0], ["Bi", "4e", 0, 0, 0.3591]]}}, "values": {"formation_energy_eV_per_atom": -0.85, "energy_above_hull_meV_per_atom": 25, "cohesive_energy_eV_per_atom": 3.88, "band_gap_eV": 0.0, "states_at_fermi_level_per_eV_per_atom": 0.42, "unenhanced_sommerfeld_coefficient_mJ_per_K2_per_mol_of_atoms": 0.98, "density_g_per_cm3": 5.9, "volume_Å3_per_atom": 31.7, "magnetic_order": "ferromagnetic", "kind_of_order_is_decided_in_this_method": false, "net_moment_μB_per_formula_unit": 0.67, "formation_energy_with_spin_orbit_eV_per_atom": -0.823, "band_gap_with_spin_orbit_eV": 0.0, "states_at_fermi_level_with_spin_orbit_per_eV_per_atom": 0.42, "dimensions_of_bonding": 3, "is_polar": false, "nearest_neighbours_Å": {"Ca–Bi": 3.24, "Y–Bi": 3.3}, "neighbours": {"Ca": "5 Bi (1 at 3.24 and 4 at 3.41 Å) and 4 Y at 3.76 Å", "Y": "4 Bi at 3.30 Å, 4 Y at 3.35 Å and 4 Ca at 3.76 Å", "Bi": "5 Ca (1 at 3.24 and 4 at 3.41 Å) and 4 Y at 3.30 Å"}, "lowest_mixture_of_other_formulas": [{"formula": "Ca5Bi3", "space_group": "Pnma", "share_of_atoms": 0.533, "formation_energy_eV_per_atom": -1.048, "structure_is_from": "the Materials Project"}, {"formula": "Y5Bi3", "space_group": "Pnma", "share_of_atoms": 0.356, "formation_energy_eV_per_atom": -0.889, "structure_is_from": "the Materials Project"}, {"formula": "Y", "share_of_atoms": 0.111}], "energy_above_that_mixture_meV_per_atom": 25}, "notes_on_the_results": {"notes": ["The magnetic order is undecided, since the lowest states are too close to rank with confidence."], "on_the_method": {"known_error": "On compounds with a large volume per atom in our tests, it missed measured formation enthalpies by 0.06 eV per atom and volumes by 1.7% on average. Its competing phases and elements may have used any of our builds. Put on one zero, their energies agreed within 0.13 meV per atom in nine of ten, but about one magnetic run in fifty ended in another state."}}, "run_times": {"relaxation_and_ground_state": ["The learned potential PET-MAD, first guess at the structure, which DFT may not use (6 atoms): 10 s on 4 vCPUs (Intel Xeon).", "r²SCAN+rVV10 single point, 6 runs (6 atoms): from 8 s (432 k-points, spin-polarised, light settings) to 17 s (512 k-points, spin-polarised) on 4 vCPUs (AMD EPYC), summing to 72 s.", "r²SCAN+rVV10 single point, 7 runs (spin-polarised): from 8 s (12 atoms, 144 k-points, light settings) to 26 s (24 atoms, 108 k-points, light settings) on 16 vCPUs (AMD EPYC), summing to 1.7 min.", "r²SCAN+rVV10 relaxation (6 atoms, 243 k-points, spin-polarised, 5 steps): 12 s on 16 vCPUs (AMD EPYC).", "r²SCAN+rVV10 single point (6 atoms, 243 k-points, spin-polarised, light settings): 36 s on 4 vCPUs (AMD EPYC).", "r²SCAN+rVV10 single point with band energies (6 atoms, 512 k-points, bands at 127 k-points, spin-polarised): 14 s on 16 vCPUs (AMD EPYC).", "r²SCAN+rVV10 single point with density of states (6 atoms, 147 k-points, 1,176-point k-mesh for the density of states, spin-polarised): 16 s on 16 vCPUs (AMD EPYC).", "r²SCAN+rVV10+SOC single point with density of states (6 atoms, 147 k-points, 1,176-point k-mesh for the density of states): 33 s on 16 vCPUs (AMD EPYC).", "Together these used 56 vCPU-minutes."]}}